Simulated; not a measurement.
{"material": "amorphous Ge₃₇As₂₃Se₄₀", "family": "selector and phase-change alloys", "design": {"base": "Ge", "second": "Se", "second_percent": 40, "third": "As", "third_percent": 23, "fourth": null, "fourth_percent": 0}, "nominal_atomic_percent": {"As": 23.0, "Ge": 37.0, "Se": 40.0}, "method": "One cell of this glass, which learned potentials quenched from the melt and DFT then relaxed. One cell's values scatter about the glass's. The melts were cooled under a load, which was chosen to bring six trial glasses near their measured densities. So fast a quench leaves more disorder than a real glass has, and the composition may really crystallise or unmix. VASP then calculated the cells in r²SCAN+rVV10 at one k-point, without spin. A cell counts as relaxed if no force is over 0.15 eV/Å. A learned potential proposes how the ions follow a strain or a field, and directions in which it slides are pinned. That can leave one cell's modulus a fifth too high. The moduli are Voigt's averages, an upper bound. Neighbours are counted within 0.4 Å of the sum of their covalent radii but not across four-membered rings, and their means are over the atoms. The mean bond length averages each kind of bond's median. The formation energy is from the elements' crystals and molecules, whose runs had their own cutoff and k-meshes, with no correction. The electrons' responses are plain r²SCAN's. The spectrum is of independent electrons on a finer mesh, with the empty bands raised by HSE06's shift. Tauc's line is fitted where α is 100,000 to 400,000 per cm. The index is at 1550 nm, from that spectrum alone. The index leaves out the defects' absorption, below the Tauc gap or under 0.25 eV in r²SCAN. A nearly gapless cell's index can be a fifth from the others'.", "check_against_measurements": {"summary": "Against measurements on chalcogenide films and glasses, this method's mean error, and its root-mean-square error in a change, were: density 3% low and 4% (32 cases, and 1 with no value); Young's modulus 14% low and 20% (32 cases); index 7% high and 11% (18 cases); dielectric constant κ 4% high and 24% (8 cases, and 2 with no value); Tauc gap 22% low and 29% (27 cases). Over amorphous materials of all sorts, they were 1% high and 2% for 50 bond lengths, and 1% high and 13% for 53 coordination numbers. Between like materials the Tauc gap did no better than predicting no change. There were too few cases to judge dielectric constant κ. No formation energy or thermal conductivity was compared.", "properties": {"density": {"bar": "met", "least_change_taken_as_resolved": "10%"}, "Young's modulus": {"bar": "missed, with an error in a change of 20%, against a bar of 13% and 44% for predicting no change", "least_change_taken_as_resolved": "22%"}, "refractive index": {"bar": "missed, with an error in a change of 11%, against a bar of 3.5% and 22% for predicting no change", "least_change_taken_as_resolved": "13%"}, "mean bond length": {"bar": "missed, with an error in a change of 2.7% among films, against a bar of 2% and 22% for predicting no change", "least_change_taken_as_resolved": "4%"}, "mean coordination number": {"bar": "missed, with an error in a change of 13% (15% among films), against a bar of 10% and 69% for predicting no change", "least_change_taken_as_resolved": "17%"}}, "failed": {"Tauc gap, between like materials": "an error in a change of 29%, against a bar of 9% and 24% for predicting no change"}}, "atoms_in_the_cell": {"As": 24, "Ge": 38, "Se": 41}, "density_g_per_cm3": 4.794, "youngs_modulus_gpa": 30.795, "mean_coordination": 2.951, "mean_bond_length_angstrom": 2.469, "formation_energy_ev_per_atom": -0.059, "static_dielectric_constant": 16.33, "refractive_index": 3.539, "tauc_gap_ev": 0.942, "bulk_modulus_gpa": 24.06, "shear_modulus_gpa": 11.967, "electronic_dielectric_constant": 11.079, "hse06_gap_between_levels_at_gamma_ev": 0.99, "failures": [], "structure_from_the_learned_potential": {"cubic_cell_side_angstrom": 13.911, "positions_angstrom": {"As": [[3.006, 13.017, 2.739], [13.306, 2.435, 7.372], [6.712, 0.225, 2.666], [10.81, 6.324, 10.181], [5.02, 5.473, 7.555], [13.446, 4.016, 3.473], [9.571, 2.04, 12.781], [11.786, 13.544, 10.235], [0.556, 0.986, 5.716], [5.321, 6.295, 4.365], [12.392, 4.567, 13.363], [10.177, 2.162, 1.304], [2.543, 3.161, 9.273], [3.493, 5.243, 5.62], [4.198, 1.572, 8.441], [5.873, 13.032, 6.524], [11.462, 3.094, 11.587], [10.297, 0.994, 8.894], [7.075, 10.487, 10.689], [1.207, 4.135, 7.41], [13.721, 0.78, 0.834], [10.509, 12.983, 12.809], [1.508, 2.658, 4.128], [13.18, 1.237, 11.45]], "Ge": [[8.993, 11.154, 7.207], [9.29, 0.131, 2.919], [6.607, 12.315, 4.279], [9.258, 4.423, 1.65], [8.502, 7.26, 9.923], [0.758, 7.647, 3.399], [13.211, 11.938, 8.924], [0.577, 1.637, 9.418], [9.742, 12.239, 1.169], [12.212, 10.585, 5.669], [12.003, 8.335, 9.469], [6.127, 6.417, 13.054], [6.222, 12.575, 0.876], [7.397, 7.466, 7.575], [3.007, 8.265, 13.462], [1.932, 1.256, 2.086], [2.587, 0.417, 6.992], [8.329, 12.532, 11.647], [8.964, 4.639, 4.92], [5.555, 3.158, 7.095], [1.083, 7.596, 7.711], [11.53, 10.459, 1.601], [0.695, 12.032, 2.953], [8.893, 1.132, 5.587], [4.535, 6.913, 2.095], [5.968, 9.01, 5.561], [2.115, 5.61, 11.166], [0.223, 8.872, 10.737], [5.143, 5.558, 10.59], [8.794, 9.033, 4.217], [8.671, 5.252, 7.249], [3.282, 2.448, 12.774], [2.333, 7.397, 5.547], [11.445, 10.776, 12.125], [4.988, 13.417, 10.933], [7.936, 4.248, 12.69], [12.561, 2.916, 1.34], [6.67, 4.24, 3.985]], "Se": [[9.475, 8.618, 6.633], [3.753, 9.014, 6.568], [0.699, 7.363, 12.575], [7.899, 2.886, 7.642], [10.594, 10.216, 9.91], [13.898, 10.642, 1.167], [1.506, 13.346, 8.984], [9.873, 6.047, 3.243], [13.824, 11.157, 11.452], [3.712, 5.847, 0.058], [5.223, 3.242, 11.557], [4.935, 10.933, 11.591], [6.907, 3.949, 1.617], [0.653, 10.903, 5.048], [2.766, 8.604, 2.142], [2.095, 9.058, 9.313], [3.803, 2.473, 1.176], [8.203, 13.728, 9.549], [10.467, 2.842, 4.83], [7.838, 8.461, 11.911], [6.446, 10.864, 7.423], [5.338, 10.463, 3.629], [5.416, 2.382, 4.82], [11.391, 9.124, 3.643], [12.887, 13.756, 2.913], [6.417, 7.905, 1.057], [8.9, 11.578, 4.65], [1.214, 3.736, 12.499], [6.695, 0.042, 12.82], [10.9, 5.073, 8.145], [0.34, 5.646, 9.149], [10.024, 5.607, 13.605], [10.738, 13.84, 6.81], [3.603, 12.454, 6.031], [7.684, 4.969, 10.304], [7.839, 10.806, 0.756], [11.224, 8.949, 13.63], [3.875, 12.012, 0.697], [2.84, 0.269, 12.037], [12.742, 8.322, 7.149], [1.121, 5.408, 2.344]]}}, "structure_relaxed_by_dft": {"cubic_cell_side_angstrom": 13.926, "positions_angstrom": {"As": [[2.998, 13.048, 2.722], [13.356, 2.498, 7.319], [6.686, 0.288, 2.601], [10.958, 6.39, 10.134], [4.91, 5.569, 7.205], [13.511, 3.965, 3.434], [9.562, 2.114, 12.912], [11.849, 13.653, 10.246], [0.592, 0.982, 5.712], [5.51, 6.079, 4.816], [12.539, 4.56, 13.394], [10.136, 2.369, 1.382], [2.543, 3.283, 9.406], [3.323, 5.059, 5.401], [4.204, 1.646, 8.579], [5.896, 13.108, 6.604], [11.413, 3.209, 11.657], [10.351, 0.99, 8.813], [7.245, 10.428, 10.698], [1.265, 4.168, 7.399], [13.622, 0.686, 0.824], [10.577, 13.048, 12.794], [1.543, 2.571, 3.992], [13.178, 1.391, 11.48]], "Ge": [[8.992, 11.164, 7.234], [9.223, 0.26, 2.828], [6.618, 12.444, 4.313], [9.13, 4.658, 1.668], [8.635, 7.286, 9.965], [0.703, 7.675, 3.364], [13.279, 12.076, 8.861], [0.557, 1.741, 9.434], [9.787, 12.308, 1.136], [12.277, 10.644, 5.685], [12.054, 8.461, 9.365], [5.884, 6.114, 13.066], [6.241, 12.533, 0.877], [7.486, 7.502, 7.671], [3.531, 8.466, 13.911], [1.916, 1.214, 1.889], [2.619, 0.526, 7.038], [8.413, 12.542, 11.632], [9.049, 4.485, 5.008], [5.508, 3.164, 7.12], [1.118, 7.602, 7.658], [11.558, 10.529, 1.591], [0.706, 12.056, 2.981], [9.062, 1.01, 5.478], [4.415, 6.429, 2.184], [6.018, 9.154, 5.523], [1.872, 5.773, 11.415], [0.209, 8.908, 10.688], [5.294, 5.254, 10.633], [8.69, 9.085, 4.175], [8.673, 5.254, 7.272], [3.235, 2.375, 12.339], [2.297, 7.329, 5.45], [11.5, 10.854, 12.076], [5.017, 13.185, 10.895], [7.842, 4.218, 12.766], [12.589, 2.903, 1.318], [6.738, 4.035, 4.185]], "Se": [[9.46, 8.608, 6.587], [3.82, 8.84, 6.557], [0.394, 7.461, 12.524], [7.824, 2.934, 7.699], [10.616, 10.322, 9.867], [0.001, 10.7, 1.159], [1.508, 13.464, 9.035], [9.91, 6.035, 3.411], [13.862, 11.221, 11.388], [3.526, 5.837, 13.767], [5.572, 3.001, 11.545], [5.089, 10.738, 11.64], [6.782, 4.052, 1.802], [0.722, 10.908, 5.067], [2.952, 8.479, 2.498], [2.115, 9.043, 9.299], [3.703, 2.418, 0.891], [8.251, 13.848, 9.589], [10.66, 2.778, 4.997], [7.949, 8.485, 11.939], [6.405, 10.903, 7.448], [5.297, 10.616, 3.674], [5.388, 2.204, 4.91], [11.349, 9.204, 3.617], [12.886, 13.745, 2.982], [5.966, 7.949, 0.828], [8.886, 11.608, 4.674], [0.811, 3.847, 12.621], [6.722, 13.874, 12.824], [10.919, 5.092, 8.127], [0.289, 5.73, 8.999], [9.471, 5.944, 13.695], [10.83, 13.676, 6.817], [3.625, 12.553, 6.078], [7.789, 5.012, 10.408], [7.911, 10.792, 0.833], [11.269, 9.044, 13.602], [3.907, 11.865, 0.754], [3.02, 13.886, 12.076], [12.785, 8.386, 7.039], [1.098, 5.456, 2.281]]}}, "run_times": ["melt and quench on a learned NEP in LAMMPS, and an anneal on PET-MAD-S 1.6, 6 runs (97 to 103 atoms): 826 to 1,262 s each on 4 vCPUs (AMD EPYC, Intel Xeon).", "r²SCAN+rVV10 relaxation in VASP, 6 runs (97 to 103 atoms): 461 to 1,266 s each on 16 vCPUs (AMD EPYC, Intel Xeon).", "r²SCAN response to a field in VASP, 4 runs (97 to 103 atoms): 1,868 to 2,882 s each on 16 vCPUs (AMD EPYC).", "r²SCAN+rVV10 force constants in VASP, 4 runs (97 to 103 atoms): 585 to 840 s each on 16 vCPUs (AMD EPYC, Intel Xeon).", "r²SCAN+rVV10 elastic constants in VASP, 6 runs (97 to 103 atoms): 530 to 1,184 s each on 16 vCPUs (AMD EPYC, Intel Xeon).", "HSE06 levels in VASP, 4 runs (97 to 103 atoms): 124 to 215 s each on 16 vCPUs (AMD EPYC, Intel Xeon).", "r²SCAN optical spectrum in VASP, 4 runs (97 to 103 atoms): 336 to 531 s each on 16 vCPUs (AMD EPYC, Intel Xeon)."]}